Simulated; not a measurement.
{"formula": "RhAsO4", "space_group": "I4_1md", "property": "lattice thermal conductivity", "of": {"temperature_K": 600}, "method": {"name": "the phonons' Boltzmann equation by relaxation times, with three-phonon and isotope scattering, and wave-like tunnelling between branches, on forces from r²SCAN", "program": "The DFT code and phono3py 4.13, with our own scripts for the force constants", "known_error": "In our tests near 300 K, some in PBEsol, crystals that were too anharmonic for this method or had imaginary modes came out at 0.3 to 4 times the measured value."}, "notes": ["The crystal is taken as perfectly ordered, and any mixing of its elements on one kind of site, as in a solid solution, would usually lower the conductivity, and greatly if their masses differ widely.", "An element's sites are numbered in the order in which the structure lists them.", "Wavevectors q are in the reciprocal axes of the conventional cell."], "caution": "Some of these results are doubtful; see the notes after them.", "values": {"conductivity_W_per_m_K": null}, "structure": {"cell": {"a": 6.349, "c": 5.949}, "sites": [["Rh", "4a", 0, 0, 0], ["As", "4a", 0, 0, 0.4879], ["O", "8b", 0, 0.1876, 0.2619], ["O", "8b", 0, 0.1899, 0.7242]], "relaxed_in": "r²SCAN", "starting_structure": "a calculated one from the Materials Project"}, "ground_state": {"method": "r²SCAN", "program": "dft", "energy_above_hull_meV_per_atom": 0, "magnetic_order": "none"}, "notes_on_the_results": {"notes": ["The conductivity isn't settled, since the fitted force constants give imaginary phonons, among them a long sound wave of 41i cm⁻¹ at q = (1/6, 0, 0) (in the Brillouin zone of I4_1md), moving the atoms mostly perpendicular to c, with 55% of its kinetic energy on O (32% on O1 and 23% on O2), 27% on Rh and 18% on As. That may be the fit's error or a real instability.", "With the imaginary modes simply left out, phono3py gives 5.5 W/(m K) at 600 K, as a mean over directions, with principal values from 4.5 to 7.7. That is by relaxation times and tunnelling, and without four-phonon scattering. It may be far off, and counts as no value. In our test in DFT, five real crystals with modes of up to 110i cm⁻¹ came out at 0.3 to 1.9 times their measured conductivities.", "In its harmonic spectrum, by frozen waves, a mode at Γ or on the zone's boundary is too soft, beside the calculation's noise, to be sure of its frequency or that it's real.", "The remaining notes are on the crystal's structure and ground state.", "In r²SCAN, a gap as narrow as this crystal's is often half the real one, or less."]}, "run_times": {"this_property": ["Drawing of randomly displaced supercells: 2 s on 4 vCPUs (AMD EPYC).", "r²SCAN single point, 122 runs: from 12 s (36 atoms, 45 k-points) to 56 s (60 atoms, 96 k-points) on 16 vCPUs (AMD EPYC), summing to 47 min.", "phono3py, harmonic phonons, after a fit of force constants to given forces (12 atoms, 686 q-points): 54 s on 16 vCPUs (AMD EPYC).", "phono3py, phonon Boltzmann transport by relaxation times with three-phonon scattering, after a fit of force constants to given forces (12 atoms, 686 q-points): 1.9 min on 16 vCPUs (AMD EPYC).", "Together these used 13 vCPU-hours."]}}